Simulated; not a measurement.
{"formula": "Cs2Hg3S4", "space_group": "Ibam", "property": "an insulator's quasiparticle gap, with spin–orbit coupling", "method": {"name": "G₀W₀ with spin–orbit coupling, starting from the crystal as relaxed in r²SCAN+rVV10", "program": "dft", "run_in": "G₀W₀ with spin–orbit coupling", "as_run": ["G₀W₀ from r²SCAN, by the DFT code, on the structure that r²SCAN+rVV10 relaxed in the DFT code, with the screening's full dependence on frequency and without phonons. Each band edge is then moved as spin–orbit coupling moves it in r²SCAN."], "by_quantity": ["band gap, least direct gap: G₀W₀ from r²SCAN, plus r²SCAN's shift by spin–orbit coupling"], "in_general": "One step of many-body perturbation theory corrects the band edges, usually r²SCAN's. With elements beyond Ni, each then moves as spin–orbit coupling moves it in r²SCAN. Excitons and phonons are left out. On 23 heavy-atom crystals it missed measured gaps by 0.2 eV on average and 0.9 at worst, mostly too wide. Beyond those, CsF's was 0.8 too narrow. Copper's filled d levels make gaps about 1 eV too narrow, probably partly because our basis is incomplete. The DFT code calculates the quasiparticle levels, and r²SCAN's with and without the coupling. Our own scripts extrapolate the first in plane waves and k-points, interpolate them onto the crystal's denser bands, and add the coupling's effect.", "caveats": ["No parameter was fitted to measurement, but r²SCAN is G₀W₀'s usual start here because it came nearest to measured gaps in tests, which may have included this crystal."]}, "notes": ["G₀W₀ from r²SCAN, by the DFT code, on the structure that r²SCAN+rVV10 relaxed in the DFT code, with the screening's full dependence on frequency and without phonons. Each band edge is then moved as spin–orbit coupling moves it in r²SCAN."], "structure": {"cell": {"a": 6.252, "b": 11.627, "c": 14.379}, "sites": [["Cs", "8j", 0.2407, 0.3799, 0], ["Hg", "4a", 0, 0, 0.25], ["Hg", "8g", 0, 0.3431, 0.25], ["S", "16k", 0.2215, 0.1326, 0.1414]], "relaxed_in": "r²SCAN+rVV10", "starting_structure": "a measured one from the Crystallography Open Database"}, "values": {"band_gap_by_G₀W₀_plus_r²SCAN's_shift_by_spin–orbit_coupling_in_eV": 3.28, "least_direct_gap_by_G₀W₀_plus_r²SCAN's_shift_by_spin–orbit_coupling_in_eV": 3.28, "excess_of_the_least_direct_gap_over_the_band_gap_by_G₀W₀_plus_r²SCAN's_shift_by_spin–orbit_coupling_in_eV": 0}, "notes_on_the_results": {"notes": ["Band gap in G₀W₀, with spin–orbit coupling: 3.28 eV, direct, at Γ. Other k-points, in another valley or along a flat band, lie so near an edge in energy that whether the gap is direct is too close to tell. Without the coupling the band gap is 3.30 eV. The steps and the error that follow are of that gap.", "In r²SCAN without rVV10, G₀W₀'s two edge states lie 2.31 eV apart. With bare exact exchange in place of r²SCAN's exchange and correlation they would lie 8.8 eV apart, so screening takes back 5.5 eV. The quasiparticles' weights Z are 0.76 at the top and 0.80 at the bottom.", "Convergence: 16 k-points, with the screening and the empty bands cut off at 100 eV, give an unconverged 3.23 eV. Extrapolating the mesh, from 4 and 16 points, changes that by 0.00 eV. Extrapolating the basis, by runs with harder PAW files and cutoffs of up to 260 eV on a coarser mesh, and by a remainder that is fitted to higher cutoffs in small cells, changes it by +0.07 eV. The numerical error is about ±0.05 eV, mostly from the basis."], "on_the_method": {"caveats": ["The numerical error is about ±0.05 eV, mostly from the basis."], "uncertainty_of_the_calculation": {"band gap": "0.05 eV"}}}, "run_times": {"this_calculation": ["G₀W₀@r²SCAN quasiparticle energies with their ground state, 3 runs (18 atoms): from 62 s (4 k-points, 1,289 bands, 100 eV screening cutoff) to 2.4 min (3 k-points, 1,379 bands, 105 eV screening cutoff) on 4 vCPUs (AMD EPYC), summing to 4.5 min.", "G₀W₀@r²SCAN quasiparticle energies with their ground state, 2 runs (18 atoms): 30 s (16 k-points, 1,289 bands, 100 eV screening cutoff) and 2.3 min (3 k-points, 2,617 bands, 165 eV screening cutoff) on 16 vCPUs.", "G₀W₀@r²SCAN quasiparticle energies with their ground state (18 atoms, 3 k-points, 5,078 bands, 260 eV screening cutoff): 2.1 min on 60 vCPUs (AMD EPYC).", "r²SCAN+rVV10 single point with band energies, 2 runs (18 atoms, 24 k-points): 11 s (bands at 1 k-point) and 16 s (bands at 4 k-points) on 4 vCPUs (AMD EPYC).", "r²SCAN single point, 2 runs (18 atoms): 14 s (24 k-points) and 23 s (80 k-points) on 4 vCPUs (AMD EPYC).", "r²SCAN single point with band energies, 2 runs (18 atoms, 24 k-points): 8 s (bands at 59 k-points) and 9 s (bands at 19 k-points) on 16 vCPUs (AMD EPYC).", "r²SCAN single point with band energies (18 atoms, 24 k-points, bands at 1 k-point): 9 s on 4 vCPUs (AMD EPYC).", "r²SCAN+SOC single point with band energies (18 atoms, 24 k-points, with a search for the band edges over many further k-points): 27 s on 16 vCPUs (Intel Xeon).", "Together these used 3.4 vCPU-hours."]}}